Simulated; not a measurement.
{"formula": "ZnAu2(SO4)4", "space_group": "Fdd2", "property": "band gap", "method": {"name": "HSE06, without phonons or spin–orbit coupling, but for the values that name the coupling", "program": "dft", "known_error": "In our one test on a compound with trivalent Cu, Ag or Au, the mixed-valent AgO, HSE06's gap was a few tenths of an eV narrower than the measured one, though it often overstates other metals' gaps between d levels."}, "notes": ["If this gap lies between the filled and the empty d levels of Au, excitations within that shell can absorb light far below it.", "HSE06's band edges were sought on its k-mesh, at points where the ground state's bands lie at or near their edges, and where its own levels pointed to a narrower gap. So a place that symmetry doesn't fix is usually taken from those bands, and is only rough.", "The change that spin–orbit coupling makes to the gap is from HSE06 made self-consistent with it.", "Coordinates of k are in the reciprocal axes of the conventional cell."], "structure": {"cell": {"a": 14.505, "b": 16.762, "c": 10.356}, "sites": [["Zn", "8a", 0, 0, -0.002], ["Au", "16b", 0.0928, 0.1229, 0.5503], ["S", "16b", 0.0554, 0.1277, 0.2598], ["S", "16b", 0.1145, 0.3794, 0.0952], ["O", "16b", 0.0305, 0.3252, 0.0723], ["O", "16b", 0.0319, 0.3234, 0.7772], ["O", "16b", 0.0508, 0.0746, 0.1503], ["O", "16b", 0.0592, 0.075, 0.8675], ["O", "16b", 0.0649, 0.0736, 0.3773], ["O", "16b", 0.0975, 0.44, 0.189], ["O", "16b", 0.1204, 0.1744, 0.7183], ["O", "16b", 0.1213, 0.4359, 0.5063]], "relaxed_in": "r²SCAN", "starting_structure": "a guess, made by putting other elements into another crystal's structure, and relaxing or resizing it with learned potentials"}, "values": {"band_gap_eV": 3.59, "gap_type": "indirect, but nearly direct", "valence_top_at": "Γ", "conduction_bottom_at": "near k = (0.11, 0.07, 0.52)", "least_direct_gap_eV": 3.6, "least_direct_gap_at": "Γ", "band_gap_with_spin_orbit_eV": 3.65, "least_direct_gap_with_spin_orbit_eV": 3.67}, "ground_state": {"method": "r²SCAN", "program": "dft", "energy_above_hull_meV_per_atom": 0, "band_gap_eV": 2.29, "band_gap_with_spin_orbit_eV": 2.34, "magnetic_order": "none"}, "notes_on_the_results": {"notes": ["In hindsight, the test on AgO probably shows no error of HSE06's."]}, "run_times": {"this_property": ["HSE06 single point with band energies (46 atoms, 3×3×3 k-mesh, bands at 5 k-points): 84 s on 32 vCPUs (AMD EPYC).", "HSE06 single point with band energies (46 atoms, 9 k-points, bands at 1 k-point): 30 s on 16 vCPUs (AMD EPYC).", "HSE06+SOC single point with band energies (46 atoms, 9 k-points, bands at 1 k-point): 4.7 min on 32 vCPUs (AMD EPYC).", "Together these used 3.4 vCPU-hours."]}}